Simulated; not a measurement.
{"formula": "Nb3Fe3N", "space_group": "Fd-3m", "property": "surface energy and work function", "of": {"face": "(1 0 0)", "terminations": ["4 Nb, with Nb at 0.68 Å beneath it as cut", "Nb, with 2 Fe at 0.23 Å beneath it as cut"]}, "method": {"name": "r²SCAN on a slab", "program": "dft", "known_error": "In our r²SCAN tests on four faces of Fe and Ni, work functions were 0.25 to 1.0 eV too low, and Fe's mean surface energy matched measurement; other magnets' are untested."}, "notes": ["The slab was started in the crystal's magnetic order, and no other was tried at the face.", "The surface stress is rough: in our test on one face of a metal, it went from 0.8 to 1.9 N/m with the mesh and the thickness.", "The moments are sizes, for each element's outermost atoms, however deep those lie. Each is within a sphere whose radius is about 0.4 of its atom's shortest bond, so a change in that bond at the face changes the value by that alone.", "The cut breaks 30.6 Nb–Fe (2.76 to 2.93 Å), 18.3 Nb–Nb (3.02 to 3.08 Å), 12.2 Fe–Fe (2.45 to 2.58 Å) and 6.1 Nb–N (2.16 Å) bonds per nm², for the two new faces together.", "The slab's two sides differ, so its energy and stress are their means, and any pair of numbers is in the order of the terminations.", "The slab is bare and stoichiometric. A learned potential (PET-OMat) chose its cut and starting positions, from which r²SCAN relaxed it, with its middle held. A reconstruction may have been missed, and no other thickness was tried.", "The remaining notes are on the crystal's structure and ground state.", "r²SCAN can give a metal moments that are too large, or that the real one lacks, and can choose the wrong order."], "values": {"mean_surface_energy_J_per_m2": 2.9, "work_function_eV": [3.81, 3.81], "mean_tensile_surface_stress_averaged_over_directions_N_per_m": 1.4, "outer_atoms_move_out_from_slab_middle_A": [{"Nb": -0.24}, {"Nb": -0.27}], "moment_within_spheres_of_topmost_atoms_μB": [{"Fe": 2.83}, {"Fe": 2.81}], "their_moment_within_spheres_in_the_crystal_μB": [{"Fe": 2.74}, {"Fe": 2.74}]}, "structure": {"origin_choice": 2, "cell": {"a": 11.442}, "sites": [["Nb", "48f", 0.4348, 0.125, 0.125], ["Fe", "16c", 0, 0, 0], ["Fe", "32e", 0.2048, 0.2048, 0.2048], ["N", "16d", 0.5, 0.5, 0.5]], "relaxed_in": "r²SCAN", "starting_structure": "a calculated one from the Materials Project", "slab": {"atoms": 56, "thickness_A": 11.4, "surface_cell": {"a": 8.09, "b": 8.09, "gamma": 90.0}}}, "ground_state": {"method": "r²SCAN", "program": "dft", "energy_above_hull_meV_per_atom": 0, "magnetic_order": "ferromagnetic"}, "notes_on_the_results": {"notes": ["Another cut of this face gives 2.98 J/m², as the mean of its two sides.", "Another cut of this face gives 3.01 J/m²."]}, "run_times": {"this_property": ["The learned potential PET-OMat, first guess at the structure, which DFT may not use (28 atoms): 11 s on 4 vCPUs (Intel Xeon).", "The learned potential PET-OMat, screening and relaxations of candidate slabs, 3 runs (at most 96 atoms): from 68 s (1 face) to 2.1 min (4 faces) on 16 vCPUs (AMD EPYC), summing to 4.6 min.", "r²SCAN relaxation in a fixed cell, 6 runs (spin-polarised, cell with vacuum): from 2.3 min (56 atoms, 25 k-points, 7 steps) to 12 min (84 atoms, 20 k-points, 6 steps) on 16 vCPUs (AMD EPYC), summing to 30 min.", "r²SCAN single point, 3 runs (spin-polarised): from 13 min (28 atoms, 588 k-points) to 33 min (28 atoms, 490 k-points) on 4 vCPUs, summing to 75 min.", "r²SCAN single point, 6 runs (spin-polarised): from 2.3 min (56 atoms, 49 k-points, cell with vacuum) to 8.7 min (84 atoms, 35 k-points, cell with vacuum) on 16 vCPUs (AMD EPYC), summing to 27 min.", "Together these used 21 vCPU-hours.", "These runs were for 6 cuts of its faces together."]}}